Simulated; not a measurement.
{"formula": "BaSm2O4", "space_group": "Pnma", "property": "elastic stiffness", "method": {"name": "r²SCAN, from the stresses under strains of about 1% with the atoms relaxed, at 0 K", "program": "our DFT code", "known_error": "In our tests of r²SCAN on semiconductors and insulators without moments, the bulk modulus was typically 6% from the measured one (167 crystals), and the shear modulus 4%, mostly too high (57)."}, "notes": ["The constants are the independent ones, in Voigt's notation, with x along a and y in the plane of a and b.", "The first three moduli are a polycrystal's, as Hill's means of Reuss's and Voigt's bounds, and they give the sound speeds and the Debye temperature. The hydrostatic bulk modulus is a single crystal's, in the limit of zero pressure. The minimum conductivity is Cahill's estimate of what vibrations alone would carry in the same solid fully disordered, at high temperature, and isn't the crystal's.", "An elastically stable crystal can still have unstable vibrations.", "With 4f held in the core, any softening from those electrons' order or their response to a strain is left out. In our tests on 19 such crystals of trivalent lanthanides, eight of them elements, the bulk modulus was typically 4% from the measured one.", "The remaining notes are on the crystal's structure and ground state.", "Sm is calculated as trivalent, with its 4f electrons held in the core, so their moment and levels are left out. Its PAW file is pslibrary's, regenerated with an added f projector that was set by agreement with VASP.", "Sm's empty 4f level may really lie below the conduction band, and narrow the gap.", "The gap in r²SCAN is usually too narrow, unless a real 4f level lies inside it."], "caution": "The crystal's structure or ground state is in some doubt; see the notes after the results.", "structure": {"cell": {"a": 10.553, "b": 3.554, "c": 12.365}, "sites": [["Ba", "4c", 0.2483, 0.25, 0.1479], ["Sm", "4c", 0.0779, 0.25, 0.3888], ["Sm", "4c", 0.0765, 0.25, 0.8888], ["O", "4c", 0.0709, 0.25, 0.5759], ["O", "4c", 0.2888, 0.25, 0.8333], ["O", "4c", 0.3795, 0.25, 0.5184], ["O", "4c", 0.484, 0.25, 0.2827]], "relaxed_in": "r²SCAN", "starting_structure": "a calculated one from the Materials Project"}, "values": {"bulk_modulus_GPa": 113, "shear_modulus_GPa": 55.7, "young_modulus_GPa": 143, "poisson_ratio": 0.29, "elastically_stable": true, "elastic_constants_GPa": {"C11": 156, "C12": 71.8, "C13": 65.0, "C22": 244, "C23": 87.0, "C33": 188, "C44": 57.0, "C55": 52.5, "C66": 50.2}, "density_g_per_cm3": 7.19, "hydrostatic_bulk_modulus_GPa": 110, "bulk_modulus_bounds_GPa": [110, 115], "shear_modulus_bounds_GPa": [55.2, 56.3], "universal_anisotropy_index": 0.15, "bulk_over_shear_modulus": 2.02, "young_moduli_along_x_y_z_GPa": [126, 191, 146], "linear_compressibilities_along_x_y_z_per_TPa": [4.34, 1.75, 3.0], "longitudinal_sound_speed_km_per_s": 5.1, "transverse_sound_speed_km_per_s": 2.78, "mean_sound_speed_km_per_s": 3.1, "debye_temperature_K": 363, "minimum_lattice_thermal_conductivity_W_per_m_K": 0.91}, "ground_state": {"method": "r²SCAN", "program": "our DFT code", "energy_above_hull_meV_per_atom": 0, "magnetic_order_without_4f_moments": "none"}, "notes_on_the_results": {"notes": ["The remaining notes are on the crystal's structure and ground state.", "Learned potentials relaxed some other structures of this formula and put them higher, and DFT didn't calculate them, so one may still be lower."]}, "run_times": {"this_property": ["Our DFT code, r²SCAN relaxation in a fixed cell for the elastic constants, 7 runs (28 atoms, 48 k-points): from 31 s (3 steps) to 3.4 min (5 steps) on 4 vCPUs, summing to 10 min."]}}